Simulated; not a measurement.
{"formula": "Cs3Cd2Cl4F3", "space_group": "Imm2", "property": "orbital make-up of the electronic states", "method": {"name": "r²SCAN+rVV10, with Löwdin's projections of the states", "program": "our DFT code", "known_error": "In our tests on 61 crystals, our DFT code and VASP agreed within 0.05 eV on a centre and 1 point on a share nine times in ten, but another choice of orbitals often changes a share by 10 to 60% of itself, and typically moves a centre by 0.1 eV, or by 0.3 for an early metal's d and 0.7 for a metal's p."}, "notes": ["Our DFT code projects the states on free atoms' orbitals, made orthogonal by Löwdin's method, and our own script averages over energy, so counts and shares are approximate.", "A shell's centre is the mean energy of the middle 80% of its filled states, over all its element's atoms, and its marks are the means around their 10% and 90% points. Its count includes its share of the bonds, so a formally empty shell has one too.", "What a shell has below the lowest energy that is counted, as in the 2s bands of N, O and F, is left out, so its count can be short.", "In our tests against measurement (in arXiv:1505.05245 and arXiv:2007.11150), r²SCAN put the d states of Zn and Cd 1.6 to 3.2 eV too high.", "Energies are from the valence-band top, and states are counted down to −12 eV, or −17 for Cs 5p and Cd 4d. A shell may have gaps between its marks, so its centre is a mean and needn't be a level. Weight in a distant band can pull a mark far out, and the centre too.", "The shares of the highest filled and the lowest empty state are means over any states that are degenerate with them. Those within 0.3 eV can differ, since a flatter band nearby can outweigh that state.", "The empty d shell of Cs isn't projected on, so the other atoms' shares take in part of that weight.", "These states are calculated without spin–orbit coupling, which would split Cs 5p.", "The remaining notes are on the crystal's structure and ground state.", "The gap of a halide in r²SCAN+rVV10 is typically 25 to 35% too narrow, by our tests."], "caution": "Some of these results are doubtful; see the notes after them.", "values": {"filled_shells": {"Cs 5p": {"electrons_per_atom": 6.0, "centre_eV": -5.72, "lower_mark_eV": -6.1, "upper_mark_eV": -4.9}, "Cd 4d": {"electrons_per_atom": 10.0, "centre_eV": -5.89, "lower_mark_eV": -6.4, "upper_mark_eV": -4.6}, "Cl 3p": {"electrons_per_atom": 5.7, "centre_eV": -0.95, "lower_mark_eV": -3.1, "upper_mark_eV": -0.4}, "F 2p": {"electrons_per_atom": 5.8, "centre_eV": -1.68, "lower_mark_eV": -3.8, "upper_mark_eV": -0.9}}, "shares_within_0.3_eV_of_the_valence_band_top_percent": {"Cl 3p": 68, "F 2p": 20, "Cd 4d": 10, "the rest": 2}, "shares_within_0.3_eV_of_the_conduction_band_bottom_percent": {"Cl 3p": 8, "F 2p": 1, "the rest": 91}, "shares_of_the_highest_filled_state_percent": {"Cl 3p": 72, "F 2p": 15, "Cd 4d": 12, "the rest": 1}, "shares_of_the_lowest_empty_state_percent": {"Cl 3p": 6, "the rest": 93}}, "structure": {"cell": {"a": 4.504, "b": 26.572, "c": 5.227}, "sites": [["Cs", "2a", 0, 0, 0], ["Cs", "4d", 0, 0.1843, 0.0452], ["Cd", "4d", 0, 0.4157, 0.0436], ["Cl", "4d", 0, 0.3152, 0.0458], ["Cl", "4d", 0, 0.4091, 0.5469], ["F", "2b", 0, 0.5, 0.059], ["F", "4d", 0, 0.082, 0.5504]], "relaxed_in": "r²SCAN+rVV10", "starting_structure": "a calculated one from the Alexandria database"}, "ground_state": {"method": "r²SCAN+rVV10", "program": "our DFT code", "energy_above_hull_meV_per_atom": 48, "magnetic_order": "none"}, "notes_on_the_results": {"notes": ["The highest energy at which Cs 5p holds most of the states is −5.22 eV, and the next band begins 0.85 eV above that.", "The rest of the states lies in shells that aren't named, such as most elements' outer s, or in no orbital, as between the atoms. At the conduction-band bottom it is so large that the named shells are a poor description. Most metals' empty p shells aren't projected on, so their neighbours' counts and shares take in part of that weight."]}, "run_times": {"this_property": ["Our DFT code, r²SCAN+rVV10 single point with density of states (12 atoms, 6×6×6 k-mesh, 13×13×13 k-mesh for the density of states): 2.2 min on 16 vCPUs (Intel Xeon)."]}}